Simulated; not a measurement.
{"layers_of": "cymene", "formula": "C10H14", "series": "Only the coverage changes.", "abbreviations": {"cymene": "p-cymene, C10H14"}, "face": "Ru(10-15)", "about": "Part of a network of reactions for the thermal atomic layer deposition of Ru on itself. The slab was cut from the crystal at rev-vdW-DF2's lattice (a = 2.711, c = 4.276 Å), and is 7.2 Å thick, with its lowest 50% of atoms held. It has narrow (0001) terraces, between steps of both close-packed sorts. In rev-vdW-DF2's tests of this slab with Cl, CO and an adatom, a finer k-mesh than the energies' moved an energy of adsorption by up to 0.01 eV (0.6%), a wider cell (where the site was the same) by 0.01 eV (0.6%), and more held layers by 0.13 eV (7.0%), where the percentages are of those energies' mean size.", "method": "Plane-wave PAW DFT in our DFT code. rev-vdW-DF2 made the structures and vibrations, from starts that learned potentials proposed, and r²SCAN+rVV10, optB88-vdW and RPBE are single points on those structures. optB88-vdW is close kin to rev-vdW-DF2, so their agreement shows little. RPBE has no dispersion, so it binds large fragments too weakly, to the slab and to each other. A star marks what is adsorbed. Energies are electronic, with no zero-point energy unless they say so. PET-MAD ran with D3 dispersion. The slab is Ru100, with its lowest 50 atoms held, in a cell of 1.69 nm² by 25 Å, with a dipole correction. Its k-mesh is 2×2 shifted for structures and 2×2 shifted for energies, which are extrapolated from a Gaussian smearing of 0.2 eV. Each energy had a search for lower electronic states. rev-vdW-DF2's also tested for a magnet, and the other methods have spin only where it found one. Each layer is the lowest that was found with every copy whole and touching the slab, and with no atom of the slab over about 1.8 Å from its site. It has to repeat with the cell, so an order that doesn't fit is missed. Copies may not come within bonding distance, of about 1.25 single bonds, except by metal, Si or B atoms, or as bare P. Nothing here tests a layer against breaking up, or against a compound of the film. The cell holds only a few copies, and some counts can't pack evenly in it. So where the binding jumps, and by how much, depends on the cell as well as on the ligand. ", "known_errors": ["Against 9 binding energies of H, O and small molecules on Ru, Rh and Ir, derived from measurements, the mean absolute error was 0.33 eV (29% of the mean size) in rev-vdW-DF2, 0.49 (43%) in r²SCAN+rVV10, 0.33 (29%) in optB88-vdW and 0.29 (25%) in RPBE. In rev-vdW-DF2, all of them were too strong. RPBE's error is mostly that of NH₃ and two alkanes, which it binds too weakly or not at all. In rev-vdW-DF2, 7 differences between them of over 0.2 eV (0.61 on average) were 25% off, and 100% had the right sign. So rev-vdW-DF2 missed our pass mark (0.2 eV and 25%, with differences under 50% off and 85% right in sign). Trends between faces are barely tested. No measured case had a halogen, a precursor or a large ligand, or was on Mo or a compound.", "Against the 7 densest layers seen in vacuum on Ru and Rh, the mean absolute error was 0.10 of a layer (17% of the mean size) in rev-vdW-DF2, 0.14 (23%) in r²SCAN+rVV10, 0.10 (17%) in optB88-vdW and 0.08 (14%) in RPBE. Ours end where one more molecule binds by under 30 kT, partly at assumed temperatures, and Cl's and Br's were 56% and 31% too dense in rev-vdW-DF2, though slow sticking may limit the measured ones. Against 2 measured falls of binding with coverage on Ru, the mean absolute error was 0.18 eV (41% of the mean size) in rev-vdW-DF2, 0.15 (34%) in r²SCAN+rVV10, 0.18 (40%) in optB88-vdW and 0.07 (16%) in RPBE. So rev-vdW-DF2 met our pass mark (20% in the layers, and 0.2 eV and 50% in the falls). No measured case was of a large ligand, or on Mo or a compound.", "For 42 random fragments and faces, a search twice as long from another seed differed by 0.010 eV a copy on average over 216 counts (4% of their mean change with coverage), and 0.24 at worst, where no atom of the slab had moved by over 0.8 Å. Where one had, it was 0.037 eV a copy on average over 69 counts (11% of their mean change with coverage), and 0.23 at worst.", "In 54 random cases with no spin in the narrower cells, VASP's r²SCAN+rVV10 gave the changes in a copy's mean energy with coverage within 0.011 eV of this program's on average (2.4% of their mean size), and 0.05 eV at worst."], "search": "At each count the learned potential PET-MAD began 64 to 96 relaxations, of ordered and random arrangements and of changes to the lowest. Another learned potential also ranked the lowest, with short anneals. DFT relaxed up to 5 of each count, and a lower one may exist.", "reaction": "cymene(g) → cymene*", "how_to_read": "A further copy's energy is the mean for those added since the row before. Structures have z from the clean slab's highest atom, and leave out H. Distances between copies leave out H.", "clean_face_in_rev-vdW-DF2": {"sides_Å": [[14.21, 0.0], [-6.46, 11.91]], "repeats_of_its_smallest_cell": 5, "work_function_eV": 4.87, "highest_atoms_Å": "Ru 11.88 3.36 -2.30; Ru 13.17 0.98 -2.30; Ru 8.00 10.51 -2.30; Ru 9.29 8.12 -2.30; Ru 10.59 5.74 -2.30; Ru -1.70 11.42 -1.58; Ru -0.40 9.03 -1.58; Ru 0.89 6.65 -1.58; Ru 2.18 4.27 -1.59; Ru 3.47 1.89 -1.58; Ru 10.59 1.12 -1.50; Ru 5.42 10.65 -1.49; Ru 6.71 8.26 -1.49; Ru 8.00 5.88 -1.50; Ru 9.29 3.50 -1.49; Ru -3.00 9.17 -0.91; Ru -1.71 6.79 -0.91; Ru -0.42 4.40 -0.91; Ru 0.88 2.02 -0.91; Ru -4.29 11.55 -0.91; Ru 7.97 1.24 -0.76; Ru 2.80 10.77 -0.77; Ru 4.09 8.39 -0.77; Ru 5.38 6.01 -0.77; Ru 6.68 3.62 -0.77; Ru 12.59 2.20 -0.15; Ru 7.42 11.73 -0.15; Ru 8.71 9.35 -0.15; Ru 10.01 6.97 -0.15; Ru 11.30 4.59 -0.15; Ru 0.31 10.96 0.00; Ru 1.61 8.58 0.00; Ru 2.90 6.20 0.00; Ru 4.19 3.81 0.00; Ru 5.48 1.43 0.00"}, "layers": [{"copies": 1, "per_nm²": 0.6, "in_rev-vdW-DF2": {"copies_by_their_bonds": {"C to 1 Ru (×5); H to 1 Ru": 1}, "bonds_to_the_slab_Å": {"C–Ru": "2.17 to 2.52", "H–Ru": "2.01"}, "mean_bader_charge_e": -0.21, "work_function_eV": 4.07, "largest_move_of_a_slab_atom_Å": 0.09, "structure_Å": "C 7.75 13.42 2.66; C 7.81 12.04 2.07; C 9.07 11.40 1.81; C 9.24 9.96 1.93; C 8.07 9.13 1.96; C 8.00 7.77 2.63; C 7.89 7.97 4.15; C 9.16 6.83 2.29; C 6.83 9.81 1.69; C 6.65 11.21 1.91"}}, {"copies": 2, "per_nm²": 1.2, "mean_of_all_copies_eV": {"rev-vdW-DF2": -2.65, "r²SCAN+rVV10": -3.06, "optB88-vdW": -2.56, "RPBE": -0.44}, "in_rev-vdW-DF2": {"copies_by_their_bonds": {"C to 1 Ru (×4)": 1, "C to 1 Ru (×6)": 1}, "bonds_to_the_slab_Å": {"C–Ru": "2.16 to 2.54"}, "to_the_nearest_other_copy_Å": "4.49", "mean_bader_charge_e": -0.33, "work_function_eV": 3.73, "largest_move_of_a_slab_atom_Å": 0.1}}, {"copies": 3, "per_nm²": 1.8, "mean_of_all_copies_eV": {"rev-vdW-DF2": -2.5, "r²SCAN+rVV10": -2.91, "optB88-vdW": -2.41, "RPBE": 0.03}, "in_rev-vdW-DF2": {"copies_by_their_bonds": {"C to 1 Ru (×5); C to 2 Ru; H to 1 Ru": 1, "C to 1 Ru (×6)": 1, "C to 1 Ru (×5)": 1}, "bonds_to_the_slab_Å": {"C–Ru": "2.10 to 2.48", "H–Ru": "2.01"}, "to_the_nearest_other_copy_Å": "3.56 to 3.66", "mean_bader_charge_e": -0.55, "work_function_eV": 3.48, "largest_move_of_a_slab_atom_Å": 0.14}}, {"copies": 4, "per_nm²": 2.4, "mean_of_all_copies_eV": {"rev-vdW-DF2": -1.95, "r²SCAN+rVV10": -2.35, "optB88-vdW": -1.86, "RPBE": 0.77}, "in_rev-vdW-DF2": {"copies_by_their_bonds": {"C to 1 Ru (×6)": 2, "C to 1 Ru (×5); C to 2 Ru": 1, "C to 1 Ru (×5)": 1}, "bonds_to_the_slab_Å": {"C–Ru": "2.12 to 2.44"}, "to_the_nearest_other_copy_Å": "3.11 to 3.29", "mean_bader_charge_e": -0.49, "work_function_eV": 3.29, "largest_move_of_a_slab_atom_Å": 0.18}}], "denser_layers": "With 5 copies PET-MAD's relaxations left no such layer: two copies came within bonding distance (26 starts); a copy rose out of contact with the slab (6 starts). DFT didn't try that count. So the last row is where the search ended, and a real layer may saturate before or after it.", "whether_the_methods_agree_on_further_copies": {"margin_eV": 0.05, "on_each_member's_sign": {"agree": 2, "disagree": 2}, "on_each_pair's_order": {"agree": 6, "disagree": 0}}, "run_times": ["a search for a fragment's layers with the learned potential PET-MAD (220 atoms): 4,286 s on 16 vCPUs (AMD EPYC).", "anneals by molecular dynamics, and relaxations with a learned potential, and not DFT, 4 runs (124 to 196 atoms): 44 to 98 s each on one shared H100.", "relaxations with a learned potential, and not DFT, 4 runs (124 to 196 atoms): 2 s each on one shared H100.", "rev-vdW-DF2 relaxation of a slab in our DFT code, 19 runs (100 to 196 atoms): 60 to 1,597 s each on 16 vCPUs (AMD EPYC, Intel Xeon).", "rev-vdW-DF2 single point on a slab in our DFT code, with a search for lower electronic states, 6 runs (100 to 196 atoms): 44 to 1,983 s each on 16 vCPUs (AMD EPYC, Intel Xeon).", "r²SCAN+rVV10 single point on a slab in our DFT code, with a search for lower electronic states, 5 runs (100 to 196 atoms): 226 to 990 s each on 16 vCPUs (AMD EPYC, Intel Xeon).", "optB88-vdW single point on a slab in our DFT code, with a search for lower electronic states, 5 runs (100 to 196 atoms): 54 to 168 s each on 16 vCPUs (AMD EPYC, Intel Xeon).", "RPBE single point on a slab in our DFT code, with a search for lower electronic states, 5 runs (100 to 196 atoms): 59 to 129 s each on 16 vCPUs (AMD EPYC, Intel Xeon)."]}